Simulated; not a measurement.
{"formula": "Nb5ZnB2", "space_group": "I4/mcm", "property": "optical response and colour of a metal", "method": {"name": "r²SCAN", "program": "dft", "known_error": "In our tests on 21 metals, its reflectance near 633 nm missed the measured one by 4 percentage points in the median, but by 19 to 28 in copper, TiN and AuAl₂, and in an earlier test by 38 in VN."}, "notes": ["The spectrum is that of independent particles, without local fields or spin–orbit coupling. The free electrons' damping isn't calculated, but taken as 0.1 eV. The transitions between bands are smeared by 0.1 eV, and their lifetimes, which would smooth peaks and dips, are left out.", "A reflectance is a flat surface's at normal incidence, and the colour is that of its mirror reflection in daylight. They and ε are means over polarisations. The film is free-standing and has that mean ε, and the sunlight is AM1.5G. The sphere is far smaller than the wavelength, and a value for a range is a mean over photon energy.", "The lowest plasmon is taken as the first energy at which ε₁ rises through zero with an ε₂ under 2, or under 5 if that zero is sharp. The strongest peak of energy loss can lie far higher. Over 8 eV ε₁ often grazes zero, so the plasmon can be many eV wide, and another zero could have counted. Its energy hasn't been tested against measurement."], "values": {"unscreened_plasma_energy_of_free_electrons_eV": 3.11, "least_unscreened_plasma_energy_over_polarisations_eV": 3.05, "polarisation_of_plasmon_and_onset": "none, as they are those of the mean ε", "lowest_plasmon_eV": 20.74, "interband_onset_eV": null, "reflectance_percent": {"450 nm": 53, "550 nm": 52, "633 nm": 55, "650 nm": 56}, "permittivity_at_633_nm": {"ε1": 2.4, "ε2": 24}, "interband_ε2": {"0.5 eV": 79, "0.75 eV": 52, "1 eV": 34, "1.25 eV": 32, "1.5 eV": 29, "2 eV": 23, "3 eV": 19, "5 eV": 12}, "colour_CIELAB": {"L*": 78, "a*": 2, "b*": 0, "C*": 2}, "sunlight_absorbed_by_an_opaque_piece_percent": 42, "daylight_through_a_10_nm_film_percent": 21, "width_of_hyperbolic_range_eV": 0.0, "absorption_of_a_small_sphere_in_water_um2_per_um3": {"400 to 700 nm": 12, "700 to 1350 nm": 4.5}, "mean_interband_ε2_from_800_to_2500_nm": 42}, "structure": {"cell": {"a": 6.27, "c": 11.735}, "sites": [["Nb", "4c", 0, 0, 0], ["Nb", "16l", 0.1722, 0.6722, 0.1339], ["Zn", "4a", 0, 0, 0.25], ["B", "8h", 0.3886, 0.8886, 0]], "relaxed_in": "r²SCAN", "starting_structure": "a calculated one from the Alexandria database"}, "ground_state": {"method": "r²SCAN", "program": "dft", "energy_above_hull_meV_per_atom": 81, "magnetic_order": "none"}, "notes_on_the_results": {"notes": ["The mean ε₁ first rises through zero at 1.04 eV, but with an ε₂ of 34 that is too damped to count as a plasmon. The lowest zero that is sharp, or has little loss, is the plasmon at 20.74 eV.", "The mean ε₂ of the transitions between bands is already over 1 at 0.3 eV, the lowest energy that is looked at, so no onset is given. A clear window, in which it stays under 1 just above the plasmon, is looked for only where the plasmon lies under 5 eV.", "The absorption of a small sphere of it in water has no strong, clear peak between 0.5 and 5 eV, but rises to 43 μm² per μm³ by 5 eV. The sphere's plasmon needs ε₁ near −3.5 and a small ε₂.", "From 4.31 eV to 4.86 eV, ε₁ is negative for one polarisation and positive for another, and that is the widest of several such stretches. But to count as hyperbolic it has to be larger in size than ε₂ in both, and no such range is 0.05 eV wide. Within that stretch it comes nearest at 4.68 eV, where ε is −1.8 + 11i across c and 1.5 + 13i along c."]}, "run_times": {"this_property": ["r²SCAN single point with independent-particle optics (16 atoms, 245 k-points, 205 bands, k·p interpolation between the k-points): 2.3 min on 4 vCPUs (Intel Xeon)."]}}